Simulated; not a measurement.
{"step": "CH3C(C)CHC(CH3)CH2O* + O* → CH3C(C)CHC(CH3)CHO* + OH*", "face": "Ru(0001)", "about": "Part of a network of reactions for the thermal atomic layer deposition of Ru on itself. The slab was cut from the crystal at rev-vdW-DF2's lattice (a = 2.711, c = 4.276 Å), and is 6.4 Å thick, with its lowest 50% of atoms held. In rev-vdW-DF2's tests of this slab with Cl, CO and an adatom, a finer k-mesh than the energies' moved an energy of adsorption by up to 0.01 eV (0.5%), a wider cell (where the site was the same) by 0.01 eV (0.6%), and more held layers by 0.07 eV (3.3%), where the percentages are of those energies' mean size.", "method": "Plane-wave PAW DFT in our DFT code. rev-vdW-DF2 made the structures and vibrations, from starts that learned potentials proposed, and r²SCAN+rVV10, optB88-vdW and RPBE are single points on those structures. optB88-vdW is close kin to rev-vdW-DF2, so their agreement shows little, and RPBE has no dispersion, so it binds large fragments too weakly. A star marks what is adsorbed. Each fragment is alone in its cell on a clean face, where a film that grows is crowded and rough. Energies are electronic, with no zero-point energy unless they say so. The slab is Ru64, with its lowest 32 atoms held, in a cell of 1.02 nm² by 25 Å, with a dipole correction. Its k-mesh is 2×2 shifted for structures and 3×3 shifted for energies, which are extrapolated from a Gaussian smearing of 0.2 eV. Each energy had a search for lower electronic states. rev-vdW-DF2's also tested for a magnet, and the other methods have spin only where it found one. Wavenumbers are with the slab held still, so by the reduced mass the stretch of a bond to one of its atoms is too low, by up to about half where that atom is much the lighter. Reactants and products are each at their lowest found, and apart, from runs that aren't among those timed here. Atoms count as bonded within 1.22 times the sum of their covalent radii plus 0.1 Å, and hollows of different stacking aren't told apart.", "search": "The learned potential PET-MAD began 18 scans and 40 guesses with the bonds half made, and refined the lowest, which it also tried at 24 other places. Another learned potential climbed from 32 copies of the lowest tops. DFT tried 3 of the lowest paths, and a lower one may exist. Moves between sites and conformers are taken to be faster than the step. One calculator jumped between all these structures, which is the likely cause of any warning on its trajectory's energy.", "known_errors": ["Against 15 barriers of small molecules on Ru, Rh, Ir and NiAl, derived from measurements (three are those of functionals that match molecular beams, one of them RPBE), the mean absolute error was 0.41 eV (46% of the mean size) in rev-vdW-DF2, 0.50 (55%) in r²SCAN+rVV10, 0.35 (39%) in optB88-vdW and 0.16 (18%) in RPBE. On average rev-vdW-DF2 put the 7 from the gas 0.56 eV (77%) too low, the 5 splittings on the surface 0.29 eV (31%) too low and the 3 recombinations 0.28 eV (22%) too high. In rev-vdW-DF2, 29 differences between them of over 0.2 eV (0.87 on average) were 58% off, and 86% had the right sign. So rev-vdW-DF2 missed our pass mark (0.2 eV and 25%, with differences under 50% off and 85% right in sign). RPBE met it. Trends between faces are barely tested. No measured case had a halogen, a precursor or a large ligand, or was on Mo or a silicide.", "A random 162 steps were searched again on PET-MAD alone, about three times as hard and from another seed. In rev-vdW-DF2 its top was over 0.1 eV lower (about 14% of a typical barrier) in 24, and that much higher in 11. Only 10 of the lower ones were converged saddles that lead to the products, and those were at most 0.5 eV lower.", "As a test of the program alone, VASP made r²SCAN+rVV10 single points on the same structures for 1099 steps of smaller fragments without spin. Its barriers differed from our DFT code's by a mean 0.004 eV (0.6% of their mean size), and by at most 0.03."], "outcome": "The top is a saddle that was converged on DFT's forces, with a negative curvature along its mode. DFT relaxations from its two sides gave the structures before and after it. Those could stop at 0.05 eV/Å, so either may be a shelf and no true minimum.", "top_above_the_reactants_eV": {"rev-vdW-DF2": 1.76, "r²SCAN+rVV10": 1.88, "optB88-vdW": 1.81, "RPBE": 1.83, "range": "0.12 eV, 7% of their mean size (0.12 eV without RPBE)"}, "reaction_energy_eV": {"rev-vdW-DF2": 0.38, "r²SCAN+rVV10": 0.39, "optB88-vdW": 0.42, "RPBE": 0.38, "range": "0.04 eV, 10% of their mean size (0.04 eV without RPBE)", "signs": "agree"}, "rates": {"about": "By transition-state theory, at kT/h over the highest in free energy of the top and the two sides, with no tunnelling, diffusion or count of equivalent paths. Where two fragments meet, a constant is per site, and is to be multiplied by both coverages. The adsorbate's atoms vibrate harmonically on a rigid slab, with imaginary modes and those under 50 cm⁻¹ raised to that, which understates the entropy of what is loosely bound.", "°C": [200, 300, 400], "forward": {"rev-vdW-DF2_zero_point_change_to_the_top_eV": -0.18, "rev-vdW-DF2_prefactor_over_the_top_at_300_°C_per_s": "1.4e+13", "log10_rate_constant_per_s": {"rev-vdW-DF2": [-3.8, -0.8, 1.4], "r²SCAN+rVV10": [-5.1, -1.8, 0.5], "optB88-vdW": [-4.3, -1.2, 1.0], "RPBE": [-4.5, -1.4, 0.9], "range": [1.3, 1.0, 0.9], "range_without_RPBE": [1.3, 1.0, 0.9]}}, "backward": {"rev-vdW-DF2_zero_point_change_to_the_top_eV": -0.13, "rev-vdW-DF2_prefactor_over_the_top_at_300_°C_per_s": "2.3e+12", "log10_rate_constant_per_s": {"rev-vdW-DF2": [-1.0, 1.3, 3.0], "r²SCAN+rVV10": [-2.2, 0.3, 2.1], "optB88-vdW": [-1.0, 1.3, 3.0], "RPBE": [-1.7, 0.7, 2.4], "range": [1.2, 1.0, 0.9], "range_without_RPBE": [1.2, 1.0, 0.9]}}}, "in_rev-vdW-DF2": {"apart": {"CH3C(C)CHC(CH3)CH2O*": "C to 3 Ru; C to 1 Ru (×3); O to 2 Ru", "O*": "O to 3 Ru", "CH3C(C)CHC(CH3)CHO*": "C to 3 Ru; C to 1 Ru (×4); O to 2 Ru", "OH*": "O to 3 Ru"}, "along_the_path": {"before": {"eV_against_the_top_on_the_structures_mesh": -1.69, "parting_C14–H15_Å": 1.1, "forming_H15–O18_Å": 2.61, "bonded": "C to 3 Ru; C to 1 Ru (×2); C to 2 Ru; O to 2 Ru; O to 3 Ru"}, "top": {"eV_against_the_top_on_the_structures_mesh": 0.0, "parting_C14–H15_Å": 1.58, "forming_H15–O18_Å": 1.11, "bonded": "C to 3 Ru; C to 1 Ru (×2); C to 2 Ru; O to 2 Ru; O to 3 Ru"}, "after": {"eV_against_the_top_on_the_structures_mesh": -1.16, "parting_C14–H15_Å": 3.82, "forming_H15–O18_Å": 0.98, "bonded": "C to 3 Ru; C to 1 Ru (×4); O to 2 Ru (×2)"}}, "at_the_top": {"bonds_to_the_slab_Å": {"C1–Ru(s)": [1.99, 2.01, 2.09], "C2–Ru(s)": [2.18], "C7–Ru(s)": [2.45, 2.47], "C9–Ru(s)": [2.21], "O17–Ru(s)": [2.15, 2.21], "O18–Ru(s)": [2.1, 2.11, 2.2]}, "own_bonds_Å": {"C1–C2": 1.43, "C2–C3": 1.51, "C2–C7": 1.46, "C7–C9": 1.47, "C9–C10": 1.53, "C9–C14": 1.47, "C14–O17": 1.35}, "bader_charge_e": -1.71, "bader_charges_e": {"C1": -0.49, "C2": -0.06, "C3": 0.03, "C7": -0.14, "C9": -0.09, "C10": 0.02, "C14": 0.46, "O17": -1.02, "O18": -0.98}, "work_function_eV": {"clean": 5.3, "with_it": 4.31}, "d_band_centre_of_the_bonded_atoms_when_clean_eV": -1.46, "largest_move_of_a_slab_atom_Å": 0.16, "wavenumbers_cm-1": "1048i 102 127 134 165 194 209 216 235 276 290 312 351 363 384 400 427 467 500 503 551 578 625 789 873 882 892 948 992 1002 1018 1073 1098 1149 1163 1235 1266 1298 1340 1350 1362 1409 1423 1427 1427 1492 2896 2910 2926 2945 2961 2970 2994 3000", "structure_Å": "C1 0.00 0.00 1.27; C2 1.04 -0.46 2.14; C3 0.85 -1.58 3.13; H4 0.64 -1.17 4.13; H5 0.01 -2.23 2.83; H6 1.76 -2.20 3.20; C7 2.34 0.21 2.10; H8 3.15 -0.44 2.45; C9 2.69 1.63 2.28; C10 3.98 1.83 3.07; H11 4.41 2.83 2.91; H12 3.78 1.70 4.16; H13 4.74 1.08 2.78; C14 1.66 2.62 2.64; H15 2.46 3.94 2.27; H16 1.47 2.83 3.70; O17 0.61 2.85 1.83; O18 2.77 4.59 1.42; Ru(s) 1.47 -0.84 0.04; Ru(s) 0.06 1.65 0.13; Ru(s) -1.37 -0.83 0.09; Ru(s) 2.84 1.52 0.08; Ru(s) 1.37 3.88 0.02; Ru(s) 2.78 6.31 0.05; Ru(s) 4.17 3.88 0.03"}}, "run_times": ["a search for a fragment's poses with the learned potential PET-MAD (81 atoms): 466 s on 16 vCPUs (AMD EPYC).", "a search for a step's saddles with the learned potential PET-MAD (82 atoms): 1,781 s on 16 vCPUs (AMD EPYC).", "rev-vdW-DF2 search for a saddle and its ends in our DFT code, with the learned potential PET-MAD choosing the steps, 2 runs (82 atoms): 560 to 752 s each on 16 vCPUs (AMD EPYC).", "rev-vdW-DF2 relaxation of a slab in our DFT code (64 atoms): 29 s on 16 vCPUs (AMD EPYC).", "rev-vdW-DF2 single point on a slab in our DFT code, with a search for lower electronic states, 3 runs (64 to 82 atoms): 18 to 374 s each on 16 vCPUs (AMD EPYC).", "r²SCAN+rVV10 single point on a slab in our DFT code, with a search for lower electronic states, 2 runs (64 to 82 atoms): 115 to 185 s each on 16 vCPUs (AMD EPYC).", "optB88-vdW single point on a slab in our DFT code, with a search for lower electronic states, 2 runs (64 to 82 atoms): 35 to 82 s each on 16 vCPUs (AMD EPYC).", "RPBE single point on a slab in our DFT code, with a search for lower electronic states, 2 runs (64 to 82 atoms): 31 to 70 s each on 16 vCPUs (AMD EPYC).", "searches for saddles and their ends with a learned potential, and not DFT (82 atoms): 10 s on one shared H100.", "rev-vdW-DF2 force constants of an adsorbate by finite differences in our DFT code, 3 runs (82 atoms): 753 to 829 s each on 16 vCPUs (AMD EPYC)."]}